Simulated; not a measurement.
{"formula": "FeSe", "space_group": "P4/nmm", "property": "sound speeds, the Debye temperature, and rough estimates of the thermal conductivity", "method": {"name": "Christoffel's equation for sound, starting from the crystal as relaxed in vdW-DF-cx", "program": "VASP 6.6.1", "run_in": "vdW-DF-cx", "by_quantity": ["Debye temperature, longitudinal speed of sound, transverse speed of sound: vdW-DF-cx, from the elastic constants"], "in_general": "The elastic constants, from strained cells in the ground state's own method, give the speeds and the Debye temperature. Cahill's model gives the conductivity of a glass, and Slack's formula a rough one for the crystal, with no scattering calculated and the anharmonicity guessed from Poisson's ratio. In our test on 51 measured crystals, with r²SCAN's elastic constants, Slack's was typically off by a factor of 2.6, either way. The ground state's own program gives the stresses. Our own scripts fit the elastic constants to them, and apply the published formulas.", "caveats": ["The ground state's runs didn't search the filling of the open d or f shell, so a state of lower energy, perhaps with a gap, may have been missed."]}, "structure": {"origin_choice": 2, "cell": {"a": 3.636, "c": 5.533}, "sites": [["Fe", "2a", 0.75, 0.25, 0], ["Se", "2c", 0.25, 0.25, 0.2658]], "relaxed_in": "vdW-DF-cx", "starting_structure": "a measured one from the Crystallography Open Database"}, "values": {"longitudinal_sound_speed_of_a_polycrystal_in_km/s": 3.4, "shear_sound_speed_of_a_polycrystal_in_km/s": 2.05, "Debye_mean_of_the_sound_speeds_in_km/s": 2.12, "highest_sound_speed_in_any_direction_in_km/s": 4.63, "lowest_sound_speed_in_any_direction_in_km/s": 1.58, "acoustic_impedance_of_a_polycrystal_in_MRayl": 20.8, "Debye_temperature_from_the_elastic_constants_in_K": 240, "least_lattice_thermal_conductivity_at_300_K_by_Cahill's_model_in_W/(m_K)": 0.58, "lattice_thermal_conductivity_at_300_K_by_Slack's_formula_in_W/(m_K)": null}, "notes_on_the_results": {"notes": ["Sound, from the elastic constants by VASP's vdW-DF-cx: in a polycrystal 3.40 km/s lengthwise and 2.05 in shear, from a bulk modulus of 36.3 GPa, a shear modulus of 25.8 GPa and a density of 6.12 g/cm³. Its acoustic impedance is 20.8 MRayl.", "The three waves' speeds in km/s are 4.09, 3.17 and 1.58 along a; 2.46, 1.58 and 1.58 along c. Over all directions they range from 1.58 to 4.63.", "Debye temperature: 240 K, from a mean speed of 2.12 km/s, which is over the single crystal's directions and weights the slowest waves most.", "Cahill's model gives 0.58 W/(m K) at 300 K for the conductivity that its lattice would have as a glass, which is roughly the least that it could have.", "In vdW-DF-cx it is a metal, whose electrons carry and scatter heat, so Slack's estimate is left out."]}, "run_times": {"this_calculation": ["The learned potential PET-OMat, finite-difference Hessian to precondition DFT's relaxation, 7 runs (16 atoms): 13 to 22 s each on 4 vCPUs (Intel Xeon), summing to 2.0 min.", "VASP, vdW-DF-cx relaxation in a fixed cell for the elastic constants, 7 runs (16 atoms, 726 k-points, spin-polarised): from 35 min (3 steps) to 2.7 h (5 steps) on 32 vCPUs (AMD EPYC), summing to 13 h.", "Together these used 405 vCPU-hours."]}}